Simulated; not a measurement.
{"material": "amorphous SiO₂/largely crystalline HfO₂ with an oxide layer of 75% P and 25% Ba", "family": "dipole layers between amorphous silica and largely crystalline hafnia", "design": {"dopant": "P", "codopant": "Ba", "share": 25}, "added_cations_1e14_per_cm2": {"Ba": 1.81, "P": 5.44}, "method": "Learned potentials made this structure. NEP89 quenched the two films, and PET-MAD relaxed them, and then, with every mass set to 25 u, melted the middle of the stack at 5000 K, held it at 3200 K for 4.5 ps, cooled it to 1400 K in 9 ps and then to 100 K, and relaxed it. r²SCAN at 500 eV (PAW, Γ point, dipole correction) then relaxed it for up to 12 steps, towards 0.12 eV/Å. Atoms tagged 0 stayed where the potentials put them, and those tagged 2 moved as one body. The undoped stacks' and crystalline oxides' values were calculated beforehand in the DFT code, with the same PAW files. A threshold shift is the vacuum step of a blank, which is the same stack with a layer of HfO₂, less this stack's. In trials with P alone, no chain of bonds joined the silica to the hafnia in 3 of 16 cells. The shift of such a cell is that of two separate faces with the oxide between them, and not of a bonded gate stack.", "check_against_measurements": "This method missed its check: for six elements, differences between mean shifts were 0.32 V off, where 0.25 was allowed and predicting no change gives 0.44. That supports a large change's direction, and not its size. The other quantities are unchecked. No measured shift was compared for Ba. No measured shift was compared for P.", "limits": "There is no silicon channel, gate metal or fixed charge, and the layer was put at the interface by hand. The potentials have no explicit long-range electrostatics. PET-MAD's energies favour large dipoles more than r²SCAN's do, so it probably exaggerates differences between layers. The slab's free faces can set its gap. The melt's height is fixed by an assumed volume for each oxide, which the added thickness mostly repeats.", "note": "This is one small glass. Its step scatters from glass to glass by 0.6 to 1.2 V, depending on the layer, so only the mean of many is a prediction. A state's shares are as the DFT code divides it among the atoms, and another division would give other shares.", "zero_of_the_shifts": "The blank only adds HfO₂ to HfO₂, which should shift nothing, yet its vacuum step lies 0.26 ± 0.05 V from that of the stack with no layer, for an unknown cause. So the zero of these shifts is unsure by about that much, and those from the blank were mostly more negative than the measured ones.", "threshold_shift_of_all_cells_V": {"mean": -0.817, "standard_error": 0.097, "cells": 127, "mean_from_the_stack_with_no_layer": -0.553}, "r2SCAN": {"vacuum_step_hafnia_less_silica_eV": -0.729, "slab_gap_eV": 4.247, "highest_filled_state_shares": {"O": 0.95, "Si": 0.0, "Hf": 0.05, "P": 0.0, "Ba": 0.0}, "lowest_empty_state_shares": {"O": 0.41, "Si": 0.0, "Hf": 0.59, "P": 0.0, "Ba": 0.0}, "threshold_shift_V": -0.831, "largest_force_left_eV_per_angstrom": 0.049, "dopants": {"Ba": {"effective_coordination_number": 6.47, "oxygen_bond_angstrom": 2.757, "share_of_its_oxygens_on_Si": 0.25, "share_of_its_oxygens_on_Hf": 0.42}, "P": {"effective_coordination_number": 3.82, "oxygen_bond_angstrom": 1.536, "share_of_its_oxygens_on_Si": 0.14, "share_of_its_oxygens_on_Hf": 0.59}}, "Si_O_Si_bridges": 46, "oxygens_on_one_Si": 4, "O_O_bonds": 0}, "structure_from_the_learned_potentials": {"cell_angstrom": [10.5, 10.5, 30.0], "elements": "O O Si O O O O Si Si O O Si O O O Si O O Si Si Si O O Si O O O Si O O Si Si O O O O O Si Si O O O Si Si O O Si O O Si O O O O O O O O O Si O Si Si O O O O Si Si O O Si O Hf O Hf O Hf Hf O O Hf Hf O O O O Hf O O O O O O O Hf O Hf O Hf O Hf O O Hf O O Hf O O O Hf O Hf O O O O O Hf O O O Hf O O O O Hf Hf O Hf Hf Hf O O O Hf O O O O O Hf P O O O O O P Ba O P O Ba O P O O P O O P O O O O O", "tags": "0111010001010011100100100000110011000100101011101110101000011010111101111122111211212222112221121111121221112222222211111211121212211212222112221111111111111111111111111", "positions_angstrom": [[2.293, 9.936, 7.114], [7.938, 0.589, 9.854], [5.253, 7.552, 11.947], [2.927, 5.167, 10.818], [10.026, 10.475, 7.32], [9.067, 6.415, 12.136], [7.614, 9.796, 6.011], [3.198, 8.731, 6.52], [0.568, 2.601, 8.587], [1.824, 9.762, 11.869], [9.346, 1.275, 5.223], [3.268, 9.991, 12.622], [1.461, 1.271, 8.595], [9.196, 4.045, 5.354], [5.627, 2.929, 11.96], [6.708, 6.277, 9.66], [6.682, 7.47, 12.724], [6.15, 9.936, 8.166], [1.002, 10.329, 8.014], [7.006, 3.824, 11.699], [3.392, 6.002, 7.396], [3.493, 7.612, 7.673], [7.226, 4.821, 12.987], [0.441, 7.893, 5.72], [5.853, 1.203, 6.205], [0.282, 7.858, 7.361], [1.754, 5.787, 7.463], [6.083, 5.442, 6.662], [8.119, 7.085, 9.813], [5.406, 0.578, 10.545], [0.398, 6.431, 8.172], [9.341, 2.633, 6.143], [6.83, 4.799, 10.388], [3.759, 2.742, 10.154], [2.081, 8.043, 5.448], [0.166, 2.857, 7.045], [4.703, 9.292, 6.038], [3.033, 4.077, 9.616], [6.062, 10.117, 6.55], [10.09, 9.16, 5.138], [2.676, 4.359, 13.42], [6.029, 2.026, 8.665], [3.023, 5.599, 12.347], [9.2, 10.286, 5.914], [0.882, 9.513, 9.411], [1.513, 3.758, 9.194], [0.481, 9.809, 10.96], [9.614, 5.577, 7.576], [10.153, 0.704, 11.223], [4.636, 1.856, 11.181], [9.723, 2.553, 9.464], [6.267, 6.156, 8.105], [4.401, 6.336, 12.628], [4.55, 5.86, 6.195], [3.237, 9.968, 14.194], [10.116, 6.56, 5.208], [7.469, 5.895, 5.888], [5.995, 3.833, 6.666], [8.076, 2.392, 7.123], [6.422, 0.579, 9.301], [4.381, 8.909, 12.03], [9.087, 5.544, 5.999], [8.988, 1.629, 10.56], [3.85, 4.76, 8.366], [9.924, 8.617, 11.265], [1.76, 6.446, 13.016], [5.55, 7.158, 10.396], [9.462, 7.167, 10.744], [6.465, 2.39, 7.148], [8.165, 2.689, 11.5], [0.175, 6.564, 9.775], [7.804, 6.356, 13.16], [2.886, 4.351, 21.252], [7.894, 0.127, 20.617], [4.555, 0.394, 22.852], [8.047, 1.655, 24.431], [8.424, 10.12, 18.659], [1.117, 5.138, 20.454], [2.609, 5.079, 17.29], [6.293, 2.806, 24.86], [9.8, 6.284, 16.514], [4.512, 10.238, 20.572], [9.793, 4.241, 23.329], [1.132, 2.793, 20.041], [4.554, 5.643, 22.846], [9.8, 0.365, 24.805], [1.044, 0.399, 22.848], [4.549, 6.903, 24.428], [4.051, 8.588, 19.343], [8.752, 2.868, 18.458], [9.803, 8.056, 24.858], [8.05, 8.371, 23.045], [4.552, 8.37, 23.04], [6.619, 1.646, 20.608], [3.747, 1.595, 20.202], [4.548, 1.656, 24.431], [9.162, 1.73, 20.817], [6.091, 4.994, 17.603], [5.726, 0.696, 16.23], [7.85, 3.238, 20.126], [8.024, 5.263, 19.135], [1.045, 1.656, 24.43], [2.063, 6.839, 20.052], [1.044, 3.123, 23.038], [1.046, 6.906, 24.425], [2.743, 9.463, 21.277], [0.76, 4.97, 18.42], [9.326, 4.421, 17.432], [6.304, 0.365, 24.803], [4.547, 3.117, 23.036], [2.797, 5.614, 24.79], [9.8, 9.493, 23.331], [8.043, 5.649, 22.848], [2.796, 4.236, 23.326], [8.045, 3.122, 23.04], [1.039, 5.646, 22.845], [1.322, 1.576, 14.856], [3.526, 0.666, 17.42], [6.338, 4.34, 21.241], [1.07, 8.498, 20.323], [3.309, 3.824, 18.816], [2.797, 8.053, 24.856], [1.385, 0.168, 19.54], [4.574, 3.443, 20.46], [9.561, 4.468, 21.118], [6.298, 5.614, 24.804], [10.238, 6.932, 20.835], [6.297, 8.055, 24.861], [2.291, 1.942, 18.623], [6.303, 9.489, 23.334], [8.055, 0.398, 22.849], [0.521, 1.167, 20.984], [8.434, 6.257, 20.808], [6.296, 4.24, 23.33], [8.099, 6.811, 14.733], [9.795, 2.807, 24.858], [2.797, 0.364, 24.798], [8.049, 6.903, 24.432], [2.796, 2.805, 24.856], [6.286, 9.518, 21.229], [9.912, 9.728, 21.19], [1.05, 8.373, 23.034], [9.794, 5.615, 24.8], [2.8, 9.489, 23.331], [0.879, 2.244, 16.115], [5.542, 6.91, 18.189], [2.138, 3.084, 16.687], [4.705, 8.993, 16.976], [8.093, 7.898, 19.546], [3.135, 7.139, 17.487], [4.363, 7.862, 18.057], [1.662, 9.383, 16.0], [5.561, 0.073, 18.74], [4.972, 0.081, 17.343], [10.364, 8.49, 18.512], [4.045, 2.166, 14.78], [9.995, 8.409, 15.11], [9.132, 7.403, 15.773], [5.928, 3.55, 18.916], [1.834, 5.623, 15.451], [8.838, 8.667, 18.438], [4.454, 4.739, 16.549], [0.072, 4.668, 13.828], [1.393, 5.236, 14.035], [7.584, 4.636, 16.486], [8.307, 8.179, 16.991], [0.76, 1.246, 17.292], [10.205, 3.198, 16.066], [3.716, 1.087, 12.274]]}, "structure_after_r2SCAN": {"cell_angstrom": [10.5, 10.5, 30.0], "elements": "O O Si O O O O Si Si O O Si O O O Si O O Si Si Si O O Si O O O Si O O Si Si O O O O O Si Si O O O Si Si O O Si O O Si O O O O O O O O O Si O Si Si O O O O Si Si O O Si O Hf O Hf O Hf Hf O O Hf Hf O O O O Hf O O O O O O O Hf O Hf O Hf O Hf O O Hf O O Hf O O O Hf O Hf O O O O O Hf O O O Hf O O O O Hf Hf O Hf Hf Hf O O O Hf O O O O O Hf P O O O O O P Ba O P O Ba O P O O P O O P O O O O O", "tags": "0111010001010011100100100000110011000100101011101110101000011010111101111122111211212222112221121111121221112222222211111211121212211212222112221111111111111111111111111", "positions_angstrom": [[2.293, 9.936, 7.114], [7.948, 0.537, 9.804], [5.173, 7.414, 11.918], [2.998, 5.086, 10.833], [10.026, 10.475, 7.32], [9.038, 6.288, 12.143], [7.614, 9.796, 6.011], [3.198, 8.731, 6.52], [0.568, 2.601, 8.587], [1.781, 9.583, 11.835], [9.346, 1.275, 5.223], [3.256, 9.834, 12.506], [1.461, 1.271, 8.595], [9.196, 4.045, 5.354], [5.553, 2.821, 11.85], [6.681, 6.141, 9.656], [6.628, 7.361, 12.648], [6.15, 9.936, 8.166], [1.002, 10.329, 8.014], [6.937, 3.665, 11.567], [3.392, 6.002, 7.396], [3.493, 7.612, 7.673], [7.083, 4.689, 12.812], [0.441, 7.893, 5.72], [5.853, 1.203, 6.205], [0.282, 7.858, 7.361], [1.754, 5.787, 7.463], [6.083, 5.442, 6.662], [8.059, 6.987, 9.862], [5.38, 0.51, 10.499], [0.398, 6.431, 8.172], [9.341, 2.633, 6.143], [6.844, 4.609, 10.227], [3.686, 2.639, 10.077], [2.081, 8.043, 5.448], [0.166, 2.857, 7.045], [4.703, 9.292, 6.038], [3.032, 4.036, 9.599], [6.062, 10.117, 6.55], [10.09, 9.16, 5.138], [2.814, 3.998, 13.312], [6.029, 2.026, 8.665], [3.022, 5.382, 12.402], [9.2, 10.286, 5.914], [0.861, 9.483, 9.388], [1.5, 3.773, 9.177], [0.439, 9.715, 10.938], [9.614, 5.577, 7.576], [10.137, 0.614, 11.213], [4.549, 1.754, 11.121], [9.734, 2.508, 9.474], [6.267, 6.156, 8.105], [4.265, 6.321, 12.734], [4.55, 5.86, 6.195], [3.312, 9.693, 14.068], [10.116, 6.56, 5.208], [7.469, 5.895, 5.888], [5.995, 3.833, 6.666], [8.076, 2.392, 7.123], [6.423, 0.571, 9.29], [4.361, 8.801, 11.838], [9.087, 5.544, 5.999], [8.996, 1.554, 10.542], [3.85, 4.76, 8.366], [9.877, 8.529, 11.254], [1.627, 5.972, 13.088], [5.453, 6.883, 10.413], [9.422, 7.068, 10.756], [6.465, 2.39, 7.148], [8.123, 2.563, 11.475], [0.15, 6.521, 9.774], [7.685, 6.179, 13.047], [2.447, 3.334, 21.104], [7.465, -0.844, 20.479], [4.13, -0.645, 22.671], [7.622, 0.617, 24.25], [8.134, 9.249, 18.549], [0.692, 4.036, 20.239], [2.19, 4.304, 17.242], [5.868, 1.768, 24.679], [9.413, 5.388, 16.364], [4.076, 9.297, 20.402], [9.368, 3.202, 23.148], [0.684, 1.825, 19.88], [4.13, 4.604, 22.666], [9.375, -0.674, 24.624], [0.619, -0.64, 22.667], [4.124, 5.864, 24.247], [3.482, 7.786, 19.053], [8.316, 1.97, 18.234], [9.378, 7.017, 24.677], [7.626, 7.333, 22.864], [4.127, 7.331, 22.859], [6.207, 0.688, 20.451], [3.337, 0.657, 20.025], [4.123, 0.617, 24.25], [8.753, 0.746, 20.616], [5.747, 4.199, 17.552], [5.535, -0.068, 16.193], [7.433, 2.262, 19.932], [7.554, 4.374, 18.985], [0.62, 0.617, 24.249], [1.681, 5.718, 19.625], [0.619, 2.084, 22.857], [0.622, 5.868, 24.244], [2.312, 8.444, 21.098], [0.259, 3.939, 18.214], [8.918, 3.476, 17.173], [5.879, -0.674, 24.622], [4.122, 2.078, 22.855], [2.372, 4.575, 24.609], [9.375, 8.454, 23.151], [7.618, 4.61, 22.667], [2.371, 3.198, 23.145], [7.62, 2.083, 22.859], [0.614, 4.608, 22.664], [1.094, 0.864, 14.581], [3.266, -0.082, 17.25], [5.926, 3.345, 21.07], [0.751, 7.399, 20.103], [2.837, 2.954, 18.704], [2.372, 7.015, 24.675], [1.029, -0.731, 19.3], [4.159, 2.496, 20.281], [9.121, 3.476, 20.92], [5.873, 4.575, 24.623], [9.913, 5.898, 20.655], [5.872, 7.016, 24.681], [1.864, 1.042, 18.425], [5.878, 8.45, 23.153], [7.63, -0.641, 22.668], [0.111, 0.129, 20.784], [8.064, 5.297, 20.662], [5.871, 3.202, 23.15], [7.843, 6.341, 14.658], [9.37, 1.768, 24.677], [2.372, -0.675, 24.618], [7.624, 5.864, 24.251], [2.371, 1.766, 24.675], [5.836, 8.536, 21.053], [9.538, 8.725, 21.004], [0.625, 7.334, 22.853], [9.369, 4.576, 24.619], [2.376, 8.45, 23.15], [0.59, 1.46, 15.847], [5.133, 6.153, 18.037], [1.783, 2.299, 16.524], [4.372, 8.223, 16.75], [7.772, 7.024, 19.469], [2.772, 6.375, 17.131], [3.953, 7.077, 17.795], [1.59, 8.731, 15.597], [5.217, -0.872, 18.628], [4.693, -0.721, 17.211], [10.035, 7.544, 18.402], [3.978, 1.673, 14.887], [9.886, 7.625, 15.235], [8.901, 6.657, 15.762], [5.494, 2.635, 18.721], [1.495, 4.766, 15.347], [8.525, 7.796, 18.367], [4.054, 3.954, 16.55], [0.18, 3.831, 13.342], [1.333, 4.556, 13.851], [7.123, 3.79, 16.312], [7.999, 7.339, 16.934], [0.448, 0.396, 16.974], [9.863, 2.358, 15.781], [3.638, 0.945, 12.191]]}, "run_times": ["melt and quench of 2 cells with the learned potential PET-MAD, 64 runs (169 atoms): 2,009 to 7,471 s each on 4 vCPUs (AMD EPYC, Intel Xeon).", "r²SCAN relaxation, 128 runs (169 atoms): 152 to 1,384 s each on 16 vCPUs (AMD EPYC, Intel Xeon).", "HSE06 single point, 4 runs (169 atoms): 619 to 763 s each on 16 vCPUs (AMD EPYC)."]}